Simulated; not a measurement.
{"formula": "Ca2Ta2O7", "space_group": "C2", "property": "the electronic and static permittivities, Born charges and optical vibrations at Γ", "method": {"name": "the dielectric response, starting from the crystal as relaxed in PBEsol", "program": "our DFT code", "run_in": "PBEsol", "as_run": ["Our DFT code calculated the response to a field and the vibrations at Γ by perturbation theory in PBEsol, for the relaxed crystal."], "by_quantity": ["birefringence: PBEsol, of the electrons alone, at long wavelengths; in size", "refractive index: PBEsol, of the electrons alone, at long wavelengths"], "in_general": "Perturbation theory gives the electronic permittivity and, except in most magnets, the Born charges. Where it can't take the ground state's functional, another stands in. Harmonic vibrations give the ions' part. Against measurements, r²SCAN's electronic permittivity was typically 5% off (HSE06's 2%), at worst 31% high or 66% low, and the top frequency 3%. Across 120 crystals, r²SCAN's static permittivity was typically 4% off below 20, and 21% above. Our DFT code gives the electrons' response and force constants. A repeat uses VASP. Our own scripts take slopes where runs give only forces or Berry phases, impose symmetry and sum rules, find the modes, and apply Gonze and Lee's formulas."}, "notes": ["Our DFT code calculated the response to a field and the vibrations at Γ by perturbation theory in PBEsol, for the relaxed crystal."], "caution": "Some of these results are doubtful; see the notes after them.", "structure": {"cell": {"a": 12.689, "b": 7.362, "c": 42.374, "beta": 95.65}, "sites": [["Ca", "2a", 0, 0, 0], ["Ca", "2b", 0, 0.0216, 0.5], ["Ca", "4c", 0.0274, 0.3017, 0.3561], ["Ca", "4c", 0.0711, 0.7995, 0.9268], ["Ca", "4c", 0.0753, 0.0404, 0.7158], ["Ca", "4c", 0.1088, 0.7557, 0.5663], ["Ca", "4c", 0.1004, 0.2642, 0.5718], ["Ca", "4c", 0.1241, 0.5116, 0.8613], ["Ca", "4c", 0.1292, 0.2895, 0.1386], ["Ca", "4c", 0.1195, 0.7997, 0.145], ["Ca", "4c", 0.1471, 0.5326, 0.4249], ["Ca", "4c", 0.1743, 0.7744, 0.2883], ["Ca", "4c", 0.1829, 0.2778, 0.7879], ["Ca", "4c", 0.1947, 0.2631, 0.2926], ["Ca", "4c", 0.2477, 0.2462, 0.0033], ["Ta", "2a", 0, 0.5473, 0], ["Ta", "2b", 0, 0.5165, 0.5], ["Ta", "4c", 0.0369, 0.7771, 0.3558], ["Ta", "4c", 0.0619, 0.2689, 0.9308], ["Ta", "4c", 0.0596, 0.5321, 0.2101], ["Ta", "4c", 0.065, 0.0308, 0.2189], ["Ta", "4c", 0.07, 0.5052, 0.7167], ["Ta", "4c", 0.1182, 0.0234, 0.8554], ["Ta", "4c", 0.1297, 0.0377, 0.428], ["Ta", "4c", 0.1876, 0.7823, 0.7838], ["Ta", "4c", 0.1888, 0.0158, 0.0704], ["Ta", "4c", 0.1879, 0.519, 0.0713], ["Ta", "4c", 0.2113, 0.02, 0.6415], ["Ta", "4c", 0.2107, 0.5233, 0.6408], ["Ta", "4c", 0.2489, 0.7667, 0.4976], ["O", "4c", 0.0034, 0.7057, 0.3121], ["O", "4c", 0.0028, 0.5181, 0.4532], ["O", "4c", 0.0035, 0.0157, 0.4492], ["O", "4c", 0.0159, 0.3136, 0.3039], ["O", "4c", 0.0173, 0.0332, 0.1704], ["O", "4c", 0.0183, 0.2824, 0.2163], ["O", "4c", 0.0359, 0.0641, 0.0626], ["O", "4c", 0.0419, 0.5743, 0.2573], ["O", "4c", 0.0586, 0.4217, 0.0854], ["O", "4c", 0.0569, 0.1957, 0.8849], ["O", "4c", 0.0588, 0.8025, 0.8748], ["O", "4c", 0.059, 0.9811, 0.6487], ["O", "4c", 0.06, 0.3312, 0.9751], ["O", "4c", 0.0597, 0.5182, 0.1648], ["O", "4c", 0.0647, 0.7319, 0.9769], ["O", "4c", 0.0636, 0.5964, 0.6291], ["O", "4c", 0.0671, 0.2439, 0.4063], ["O", "4c", 0.0741, 0.831, 0.4016], ["O", "4c", 0.083, 0.9809, 0.7734], ["O", "4c", 0.0936, 0.5852, 0.7965], ["O", "4c", 0.0999, 0.0273, 0.264], ["O", "4c", 0.1021, 0.3129, 0.5079], ["O", "4c", 0.1019, 0.7208, 0.5069], ["O", "4c", 0.1166, 0.7843, 0.2092], ["O", "4c", 0.1383, 0.5239, 0.0255], ["O", "4c", 0.1398, 0.762, 0.0789], ["O", "4c", 0.1404, 0.5727, 0.3641], ["O", "4c", 0.1503, 0.9271, 0.3419], ["O", "4c", 0.1549, 0.4678, 0.921], ["O", "4c", 0.1592, 0.2721, 0.6337], ["O", "4c", 0.1585, 0.3168, 0.7363], ["O", "4c", 0.1606, 0.7189, 0.7382], ["O", "4c", 0.1732, 0.0913, 0.9426], ["O", "4c", 0.1809, 0.5208, 0.6859], ["O", "4c", 0.1841, 0.9765, 0.0241], ["O", "4c", 0.1901, 0.2407, 0.8398], ["O", "4c", 0.1885, 0.9892, 0.5952], ["O", "4c", 0.1968, 0.8593, 0.8286], ["O", "4c", 0.1952, 0.0449, 0.1172], ["O", "4c", 0.2027, 0.1039, 0.207], ["O", "4c", 0.2064, 0.4637, 0.2248], ["O", "4c", 0.2134, 0.2058, 0.4564], ["O", "4c", 0.2098, 0.8213, 0.4532], ["O", "4c", 0.2261, 0.0142, 0.5136], ["O", "4c", 0.2324, 0.0405, 0.6886], ["O", "4c", 0.2319, 0.268, 0.3511], ["O", "4c", 0.2346, 0.5354, 0.5959], ["O", "4c", 0.236, 0.2637, 0.0615], ["O", "4c", 0.251, 0.4872, 0.1141]], "relaxed_in": "PBEsol", "starting_structure": "a measured one from the Crystallography Open Database"}, "values": {"electronic_permittivity": 4.72, "static_permittivity": null, "refractive_index": 2.172, "birefringence": 0.014, "lowest_optical_vibration_at_Γ_in_cm⁻¹": -54, "highest_vibration_at_Γ_without_the_longitudinal_shift_in_cm⁻¹": 919, "highest_vibration_at_Γ_with_the_longitudinal_shift_in_cm⁻¹": 920}, "notes_on_the_results": {"notes": ["Electronic permittivity ε∞, with the ions held: 4.73 along b, and from 4.68 to 4.74 in the plane of a and c, with a mean of 4.72. Well below the gap and above the vibrations, the mean gives a refractive index of 2.172, and the birefringence is 0.014.", "Born charges in e, as means over directions, with their range over an element's sites: Ca +2.52 to +2.65, Ta +6.53 to +7.56, O −3.05 to −2.39.", "The static permittivity is too unsure to count as a result. A vibration at Γ is imaginary, at 54i cm⁻¹, so in PBEsol the crystal would distort, unless zero-point motion or heat holds it. The ions' response holds only at a minimum. Moving the atoms along the vibration at 54i cm⁻¹ would lower the space group to P1. From the electrons and the real vibrations alone, the static permittivity would be 73.8 along b, and from 51.5 to 60.0 in the plane of a and c, with a mean of 61.7.", "Optical vibrations at Γ, without the longitudinal shift, run from 54i to 919 cm⁻¹, and number 459. The lowest one's kinetic energy is 79% Ca and 17% O, and the highest one's 100% O. With the field that a long polar wave brings, the highest frequency in any direction is 920 cm⁻¹.", "By site, the lowest vibration's kinetic energy is 74% Ca2 and 14% O44."], "on_the_method": {"caveats": ["The static permittivity is too unsure to count as a result. A vibration at Γ is imaginary, at 54i cm⁻¹, so in PBEsol the crystal would distort, unless zero-point motion or heat holds it."]}}, "run_times": {"this_calculation": ["Our DFT code, PBEsol DFPT Γ-point phonons, permittivity and Born charges with their ground state (154 atoms, 9 k-points, further k-points of its own for the field's response): 6.2 h on 16 vCPUs (AMD EPYC)."]}}